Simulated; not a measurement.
{"series": "Core levels after a step on hydroxylated hexagonal La₂O₃(0001), with 10.0 OH per nm²: first a precursor of Al binds at O–H and loses Me as CH₄; and in this step H₂O replaces the grafted group's Me with OH, releasing CH₄", "what_changes": "the rest of the precursor", "about": "These values are gathered from the members' own records, and the series may have further members that aren't given here. A pair of members is compared in the methods that have both. The methods disagree on it if two put it in opposite orders, each by more than any stated margin, and it's otherwise too close to tell if one is within that margin. Signs are counted likewise. A percentage is null where the mean size is within the margin. Agreement between methods doesn't show that they're right.", "quantities": [{"quantity": "Al 2p3/2 binding energy from the clean face's vacuum level, in eV", "methods_and_checks": ["Plane-wave PAW DFT in VASP 6.6.1, as the difference of total energies with and without a core hole, corrected on a surface for the hole's periodic images. Each functional takes the same structure, which r²SCAN+rVV10 in our DFT code relaxed, mostly from a learned potential's proposal. Each element's binding energies are tied to one measured line, so the functionals' agreement on their size shows little, and it's their changes between members that test them. The runs have a frozen core, and on our test molecules r²SCAN's 2p shifts of Al, Si, P and S were on average 6 to 7% larger than all-electron PySCF's, by up to 0.6 eV, and some metals' were off by as large a share or more. A small shift whose initial- and final-state parts nearly cancel can be off by a larger one. A member with unlike atoms of an element gives the sort that its note names. Unless the quantity names an element, that atom can be of another element from one member to the next, as the one that binds comes first. Outside metals each face has its own zero, its vacuum level, so a change of binding energy between faces includes that of their potentials, and spectra wouldn't show it as it stands. Members can differ in their site and coverage, and their own records have the known errors."], "members": [{"member": "AlMe₂(OiPr) monomer", "note": "2p3/2 of Al in C3H8AlO2, bonded to 2 O, and to 2 O of the surface; its own record has a doubt; its sort is unchecked against measurements. Its energy was slow to settle, as La₂O₃'s is without a hole too.", "r²SCAN": 77.22, "HSE06": 77.18, "PBEsol": 77.06}, {"member": "AlMe₂Cl monomer", "note": "2p3/2 of Al in AlClHO, bonded to O and Cl, and to 2 O of the surface; its own record has a doubt; its sort is unchecked against measurements. Its energy was slow to settle, as La₂O₃'s is without a hole too.", "r²SCAN": 77.47, "HSE06": 77.42, "PBEsol": 77.28}, {"member": "AlMe₃ monomer", "note": "2p3/2 of Al in CH4AlO, bonded to O and C, and to 2 O of the surface; its own record has a doubt; its sort is unchecked against measurements. Its energy was slow to settle, as La₂O₃'s is without a hole too.", "r²SCAN": 77.0, "HSE06": 76.95, "PBEsol": 76.87}], "agreement": {"margin": 0.1, "all methods": {"on_each_member's_sign": {"agree": 3, "disagree": 0}, "on_each_pair's_order": {"agree": 3, "disagree": 0}}, "HSE06 against r²SCAN": {"on_each_member's_sign": {"agree": 3, "disagree": 0}, "on_each_pair's_order": {"agree": 3, "disagree": 0}, "mean_difference": -0.0467, "mean_absolute_difference_as_percent_of_the_mean_size": 0.1, "mean_absolute_difference_in_changes_between_members_as_percent_of_their_mean_size": 2.1}, "PBEsol against r²SCAN": {"on_each_member's_sign": {"agree": 3, "disagree": 0}, "on_each_pair's_order": {"agree": 3, "disagree": 0}, "mean_difference": -0.16, "mean_absolute_difference_as_percent_of_the_mean_size": 0.2, "mean_absolute_difference_in_changes_between_members_as_percent_of_their_mean_size": 12.8}}}, {"quantity": "O 1s binding energy from the clean face's vacuum level, in eV", "methods_and_checks": ["Plane-wave PAW DFT in VASP 6.6.1, as the difference of total energies with and without a core hole, corrected on a surface for the hole's periodic images. Each functional takes the same structure, which r²SCAN+rVV10 in our DFT code relaxed, mostly from a learned potential's proposal. Each element's binding energies are tied to one measured line, so the functionals' agreement on their size shows little, and it's their changes between members that test them. The runs have a frozen core, and on our test molecules r²SCAN's 2p shifts of Al, Si, P and S were on average 6 to 7% larger than all-electron PySCF's, by up to 0.6 eV, and some metals' were off by as large a share or more. A small shift whose initial- and final-state parts nearly cancel can be off by a larger one. A member with unlike atoms of an element gives the sort that its note names. Unless the quantity names an element, that atom can be of another element from one member to the next, as the one that binds comes first. Outside metals each face has its own zero, its vacuum level, so a change of binding energy between faces includes that of their potentials, and spectra wouldn't show it as it stands. Members can differ in their site and coverage, and their own records have the known errors."], "members": [{"member": "AlMe₂(OiPr) monomer", "note": "1s of O in C3H8AlO2, bonded to C and Al; its own record has a doubt; its sort is unchecked against measurements. Its energy was slow to settle, as La₂O₃'s is without a hole too.", "r²SCAN": 535.17, "HSE06": 535.14, "PBEsol": 535.25}, {"member": "AlMe₂Cl monomer", "note": "1s of O in AlClHO, bonded to H and Al; its own record has a doubt; its sort is unchecked against measurements. Its energy was slow to settle, as La₂O₃'s is without a hole too.", "r²SCAN": 535.61, "HSE06": 535.57, "PBEsol": 535.61}, {"member": "AlMe₃ monomer", "note": "1s of O in CH4AlO, bonded to H and Al, and to La of the surface; its own record has a doubt; its sort is unchecked against measurements. Its energy was slow to settle, as La₂O₃'s is without a hole too.", "r²SCAN": 535.92, "HSE06": 535.87, "PBEsol": 535.91}], "agreement": {"margin": 0.1, "all methods": {"on_each_member's_sign": {"agree": 3, "disagree": 0}, "on_each_pair's_order": {"agree": 3, "disagree": 0}}, "HSE06 against r²SCAN": {"on_each_member's_sign": {"agree": 3, "disagree": 0}, "on_each_pair's_order": {"agree": 3, "disagree": 0}, "mean_difference": -0.04, "mean_absolute_difference_as_percent_of_the_mean_size": 0.0, "mean_absolute_difference_in_changes_between_members_as_percent_of_their_mean_size": 2.7}, "PBEsol against r²SCAN": {"on_each_member's_sign": {"agree": 3, "disagree": 0}, "on_each_pair's_order": {"agree": 3, "disagree": 0}, "mean_difference": 0.0233, "mean_absolute_difference_as_percent_of_the_mean_size": 0.0, "mean_absolute_difference_in_changes_between_members_as_percent_of_their_mean_size": 12.0}}}, {"quantity": "C 1s binding energy from the clean face's vacuum level, in eV", "methods_and_checks": ["Plane-wave PAW DFT in VASP 6.6.1, as the difference of total energies with and without a core hole, corrected on a surface for the hole's periodic images. Each functional takes the same structure, which r²SCAN+rVV10 in our DFT code relaxed, mostly from a learned potential's proposal. Each element's binding energies are tied to one measured line, so the functionals' agreement on their size shows little, and it's their changes between members that test them. The runs have a frozen core, and on our test molecules r²SCAN's 2p shifts of Al, Si, P and S were on average 6 to 7% larger than all-electron PySCF's, by up to 0.6 eV, and some metals' were off by as large a share or more. A small shift whose initial- and final-state parts nearly cancel can be off by a larger one. A member with unlike atoms of an element gives the sort that its note names. Unless the quantity names an element, that atom can be of another element from one member to the next, as the one that binds comes first. Outside metals each face has its own zero, its vacuum level, so a change of binding energy between faces includes that of their potentials, and spectra wouldn't show it as it stands. Members can differ in their site and coverage, and their own records have the known errors."], "members": [{"member": "AlMe₂(OiPr) monomer", "note": "1s of C in C3H8AlO2, bonded to H, O and 2 C; its own record has a doubt; its sort is unchecked against measurements. Its energy was slow to settle, as La₂O₃'s is without a hole too.", "r²SCAN": 290.47, "HSE06": 290.53, "PBEsol": 290.45}, {"member": "AlMe₃ monomer", "note": "1s of C in CH4AlO, bonded to 3 H and Al; its own record has a doubt; its sort is unchecked against measurements. Its energy was slow to settle, as La₂O₃'s is without a hole too.", "r²SCAN": 287.78, "HSE06": 287.84, "PBEsol": 287.85}], "agreement": {"margin": 0.1, "all methods": {"on_each_member's_sign": {"agree": 2, "disagree": 0}, "on_each_pair's_order": {"agree": 1, "disagree": 0}}, "HSE06 against r²SCAN": {"on_each_member's_sign": {"agree": 2, "disagree": 0}, "on_each_pair's_order": {"agree": 1, "disagree": 0}, "mean_difference": 0.06, "mean_absolute_difference_as_percent_of_the_mean_size": 0.0, "mean_absolute_difference_in_changes_between_members_as_percent_of_their_mean_size": 0.0}, "PBEsol against r²SCAN": {"on_each_member's_sign": {"agree": 2, "disagree": 0}, "on_each_pair's_order": {"agree": 1, "disagree": 0}, "mean_difference": 0.025, "mean_absolute_difference_as_percent_of_the_mean_size": 0.0, "mean_absolute_difference_in_changes_between_members_as_percent_of_their_mean_size": 3.3}}}, {"quantity": "shift from the substrate's own line, of a surface atom that the species has changed, in eV", "methods_and_checks": ["Plane-wave PAW DFT in VASP 6.6.1, as the difference of total energies with and without a core hole, corrected on a surface for the hole's periodic images. Each functional takes the same structure, which r²SCAN+rVV10 in our DFT code relaxed, mostly from a learned potential's proposal. Each element's binding energies are tied to one measured line, so the functionals' agreement on their size shows little, and it's their changes between members that test them. The runs have a frozen core, and on our test molecules r²SCAN's 2p shifts of Al, Si, P and S were on average 6 to 7% larger than all-electron PySCF's, by up to 0.6 eV, and some metals' were off by as large a share or more. A small shift whose initial- and final-state parts nearly cancel can be off by a larger one. A member with unlike atoms of an element gives the sort that its note names. Unless the quantity names an element, that atom can be of another element from one member to the next, as the one that binds comes first. Outside metals each face has its own zero, its vacuum level, so a change of binding energy between faces includes that of their potentials, and spectra wouldn't show it as it stands. Members can differ in their site and coverage, and their own records have the known errors."], "members": [{"member": "AlMe₂(OiPr) monomer", "note": "1s of surface O bonded to 3 La, and to Al of the species; its own record has a doubt; its sort is unchecked against measurements. Its energy was slow to settle, as La₂O₃'s is without a hole too.", "r²SCAN": 0.88, "HSE06": 0.91, "PBEsol": 0.78}, {"member": "AlMe₂Cl monomer", "note": "1s of surface O bonded to 3 La, and to Al of the species; its own record has a doubt; its sort is unchecked against measurements. Its energy was slow to settle, as La₂O₃'s is without a hole too.", "r²SCAN": 0.74, "HSE06": 0.76, "PBEsol": 0.65}, {"member": "AlMe₃ monomer", "note": "1s of surface O bonded to 3 La, and to Al of the species; its own record has a doubt; its sort is unchecked against measurements. Its energy was slow to settle, as La₂O₃'s is without a hole too.", "r²SCAN": 0.78, "HSE06": 0.82, "PBEsol": 0.69}], "agreement": {"margin": 0.1, "all methods": {"on_each_member's_sign": {"agree": 3, "disagree": 0}, "on_each_pair's_order": {"agree": 1, "disagree": 0, "too_close_to_tell": 2}}, "HSE06 against r²SCAN": {"on_each_member's_sign": {"agree": 3, "disagree": 0}, "on_each_pair's_order": {"agree": 1, "disagree": 0, "too_close_to_tell": 2}, "mean_difference": 0.03, "mean_absolute_difference_as_percent_of_the_mean_size": 3.7, "mean_absolute_difference_in_changes_between_members_as_percent_of_their_mean_size": null}, "PBEsol against r²SCAN": {"on_each_member's_sign": {"agree": 3, "disagree": 0}, "on_each_pair's_order": {"agree": 1, "disagree": 0, "too_close_to_tell": 2}, "mean_difference": -0.0933, "mean_absolute_difference_as_percent_of_the_mean_size": 11.7, "mean_absolute_difference_in_changes_between_members_as_percent_of_their_mean_size": null}}}]}